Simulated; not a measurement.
{"formula": "GaRhF6", "space_group": "R-3", "property": "Seebeck coefficient against doping and temperature", "of": {"carriers": "electrons"}, "method": {"name": "Boltzmann equation at a constant relaxation time, on HSE06's bands with spin–orbit coupling, as our own script fitted them to its levels and r²SCAN's", "program": "The DFT code and BoltzTraP2 26.3.1", "known_error": "In our only tests with gaps over 1 eV in r²SCAN, on three oxides and TiCoSb, whose gaps reach 2.2 eV, it fell short of all 14 measured coefficients, typically by a third."}, "notes": ["BoltzTraP2 interpolated the bands from 170 k-points that symmetry leaves distinct, and misses further points near the edges by about 1 meV.", "Each mass is that of one parabolic band with as many electrons and the same conductivity or Seebeck coefficient.", "The values without an axis are for grains of all orientations side by side.", "While one sign of carrier conducts, the coefficient depends on how the relaxation time changes with energy, and not on its length. The second set of values has scattering in proportion to the density of states, which in doped crystals missed measurements by more, nearly always falling short, and sometimes had the wrong sign.", "Doping only moves the Fermi level in the static crystal's bands, which is crude at 10²¹ per cm³. Phonon drag and polarons are left out, and whether the crystal can be so doped or so heated isn't calculated.", "The remaining notes are on the crystal's structure and ground state.", "In our tests on compounds of Rh, Ir, Pd, Pt or Au with oxygen or a halogen, the gap in r²SCAN was typically 30 to 50% narrower than HSE06's, which may itself be too wide."], "caution": "Some of these results are doubtful; see the notes after them.", "values": {"net_doping_per_cm3": [1e+18, 1e+19, 1e+20, 1e+21], "seebeck_coefficient_microvolt_per_K": {"300 K": [-694, -495, -300, -123], "600 K": [-776, -578, -380, -189], "900 K": [-816, -617, -419, -223]}, "seebeck_coefficient_with_scattering_by_density_of_states_microvolt_per_K": {"300 K": [-640, -442, -249, -81], "600 K": [-726, -528, -331, -144], "900 K": [-774, -576, -378, -185]}, "seebeck_coefficient_by_axis_microvolt_per_K": {"a": {"300 K": [-695, -497, -301, -125], "600 K": [-779, -580, -383, -191], "900 K": [-817, -619, -421, -224]}, "c": {"300 K": [-692, -494, -298, -121], "600 K": [-773, -575, -377, -186], "900 K": [-814, -615, -417, -221]}}, "conductivity_over_relaxation_time_1e18_per_ohm_m_s": {"300 K": [0.013, 0.13, 1.2, 12], "600 K": [0.011, 0.11, 1.1, 10], "900 K": [0.0092, 0.092, 0.92, 8.7]}, "conductivity_over_relaxation_time_by_axis_1e18_per_ohm_m_s": {"a": {"300 K": [0.0098, 0.098, 0.97, 9.3], "600 K": [0.0087, 0.087, 0.86, 8.2], "900 K": [0.0074, 0.074, 0.74, 7.1]}, "c": {"300 K": [0.018, 0.18, 1.8, 17], "600 K": [0.015, 0.15, 1.5, 14], "900 K": [0.013, 0.13, 1.3, 12]}}, "fermi_level_above_the_conduction_band_bottom_eV": {"300 K": [-0.15, -0.08, -0.02, 0.06], "600 K": [-0.35, -0.23, -0.11, 0.03], "900 K": [-0.57, -0.39, -0.21, -0.02]}, "conductivity_mass_in_electron_masses": {"300 K": [2.3, 2.3, 2.3, 2.4], "600 K": [2.6, 2.6, 2.6, 2.8], "900 K": [3.1, 3.1, 3.1, 3.2]}, "seebeck_mass_in_electron_masses": {"300 K": [4.7, 4.7, 4.7, 4.7], "600 K": [4.5, 4.5, 4.5, 4.3], "900 K": [4.0, 4.0, 4.0, 3.9]}, "highest_power_factor_over_relaxation_time_1e10_W_per_m_K2_s": {"300 K": 18, "600 K": 36, "900 K": 43}, "doping_at_that_power_factor_per_cm3": {"300 K": 7e+20, "600 K": 1e+21, "900 K": 1e+21}, "seebeck_coefficient_at_that_power_factor_microvolt_per_K": {"300 K": -147, "600 K": -189, "900 K": -223}, "gap_of_these_bands_eV": 4.06}, "structure": {"cell": {"a": 4.899, "c": 13.388}, "sites": [["Ga", "3a", 0, 0, 0], ["Rh", "3b", 0, 0, 0.5], ["F", "18f", 0.009, 0.3591, 0.7478]], "relaxed_in": "r²SCAN", "starting_structure": "a calculated one, made by putting other elements into a structure from the Materials Project or the Crystallography Open Database and relaxing it with the learned potential PET-OMat"}, "ground_state": {"method": "r²SCAN", "program": "dft", "energy_above_hull_meV_per_atom": 25, "magnetic_order": "none"}, "notes_on_the_results": {"notes": ["The bands are r²SCAN's, corrected by a fit to HSE06's own levels at 54 k-points. Near the edges the fit misses a point that is left out of it by about 1 meV, on average.", "The bands have a gap of 4.06 eV, against a gap of 2.22 eV in r²SCAN with spin–orbit coupling.", "Within 0.3 eV of their bottom, the conduction bands have minima at the zone-boundary point k = (0, 0.5, 1) (3 valleys). Here k is in the reciprocal axes of the conventional cell. Valleys with a barrier of under 15 meV between them count as one.", "The highest power factor is sought among the dopings of 10¹⁷ to 10²¹ per cm³ that give the coefficient the carriers' own sign, and leave the Fermi level within 0.5 eV of the gap. At 600 and 900 K it is still rising at one of those limits."]}, "run_times": {"this_property": ["r²SCAN+SOC single point with band energies, 3 runs (8 atoms, 100 k-points): from 8 s (bands at 26 k-points) to 9 s (bands at 94 k-points) on 16 vCPUs (Intel Xeon), summing to 26 s.", "r²SCAN+SOC single point with band energies (8 atoms, 100 k-points, bands at 14 k-points): 11 s on 4 vCPUs (Intel Xeon).", "Gaussian-process model of a hybrid's correction to the bands, 3 runs: 1 to 2 s each on 4 vCPUs (Intel Xeon), summing to 5 s.", "HSE06+SOC single point with band energies, 2 runs (8 atoms, 4×4×4 k-mesh, light settings): 61 s (bands at 22 k-points) and 78 s (bands at 18 k-points) on 16 vCPUs (Intel Xeon).", "BoltzTraP2, band interpolation and Boltzmann transport (8 atoms, 5 bands, 170 irreducible k-points): 6 s on 4 vCPUs (Intel Xeon).", "BoltzTraP2, band interpolation and search for valleys (8 atoms, 5 bands, 170 irreducible k-points): 3 s on 4 vCPUs (Intel Xeon).", "Together these used 46 vCPU-minutes."]}}